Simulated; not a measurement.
{"formula": "Al2SiO5", "space_group": "Pnnm", "property": "point defect", "of": {"defect": "Al on Si's site"}, "method": {"name": "HSE06 supercell at one k-point, with the atoms held where r²SCAN left them after a search in PBEsol, and corrected for its size", "program": "VASP 6.6.1, with our DFT code for the band gap and the permittivities, and pydefect 0.10.1 for the correction", "known_error": "This sort of defect wasn't checked systematically, but donors' levels deeper than 0.1 eV were 0.3 eV from measured ones on average, and anion vacancies' 0.5 eV; it binds localised holes less deeply than our study in r²SCAN, by up to 2 eV in the widest gaps."}, "notes": ["Charges from +1 to −1 were calculated, in a supercell of 64 atoms whose images lie 9.6 Å apart. There, at one mean-value k-point, away from Γ, VASP relaxed eleven defect structures with PBEsol, and then, with r²SCAN, the best at each charge that the defect held. A relaxation stops, often at its first step in the second functional, once it is predicted to gain under 4 meV more in the first or 8 meV in the second, and that gain is counted. One that runs out of steps may have up to 50 meV left. The size correction (after Kumagai and Oba) uses a static permittivity of 5.4 to 8.6 by axis.", "This Al has no valence electron left to give once the defect's charge is −1, so at +1 the further holes are on the host's atoms. Only the nearest neighbours are listed, so longer bonds may be left out.", "The remaining notes are on the crystal's structure and ground state.", "The gap in r²SCAN is typically 20 to 30% too narrow, by our tests."], "caution": "Some of these results are doubtful; see the notes after them.", "structure": {"cell": {"a": 7.791, "b": 7.897, "c": 5.558}, "sites": [["Al", "4e", 0, 0, 0.2418], ["Al", "4g", 0.1297, 0.3612, 0], ["Si", "4g", 0.2462, 0.7484, 0], ["O", "4g", 0.0773, 0.1371, 0], ["O", "4g", 0.1029, 0.5999, 0], ["O", "4g", 0.4247, 0.6376, 0], ["O", "8h", 0.2298, 0.8666, 0.2396]], "relaxed_in": "r²SCAN", "starting_structure": "a measured one from the Crystallography Open Database"}, "values": {"host_band_gap_eV": 6.83, "stable_charges": [1, -1], "further_charges_may_be_stable": true, "transition_levels": [{"charges": "+1/-1", "above_valence_band_eV": 1.1, "below_conduction_band_eV": 5.72}]}, "ground_state": {"method": "r²SCAN", "program": "our DFT code", "energy_above_hull_meV_per_atom": 0, "magnetic_order": "none"}, "notes_on_the_results": {"notes": ["VASP then ran HSE06 on three of the defect's structures and on the perfect cell, with the atoms held. Those are the states that were stable in r²SCAN or might become so, and the hybrid hasn't tested any other charge. The valence-band top is the perfect cell's highest level, moved by r²SCAN's step from its k-point to the true top, and the gap of 6.8 eV is HSE06's by our DFT code.", "As the Fermi level rises through the gap, the defect's charge goes from +1 to −1. (+1/−1) lies 1.10 eV above the valence-band top and 5.72 eV below the conduction-band bottom. It takes more than one electron at once, but there the charge 0 lies 0.06 eV higher, so near that a negative U isn't shown.", "Counting from the valence-band top, the study from r²SCAN's energies, in the same gap, has (+1/0) unsettled at 0.17 eV; (0/−1) at 2.02 eV. That study's energy at a charge of 0 isn't plain r²SCAN's, whose self-interaction tends to spread a carrier. The trapped hole's energy is taken from its orbital, as calculated in the same structure without that carrier.", "At a charge of −1, it has 4 O at 1.71 to 1.75 Å, where Si had 4 O at 1.63 Å. At a charge of +1, it has 4 O at 1.71 to 1.83 Å, where Si had 4 O at 1.63 Å, and lies 0.3 Å off the site, and one O atom has moved 0.8 Å off its site, and two O have formed a bond of 1.53 Å.", "At a charge of +1, HSE06 leaves a force of 1.2 eV/Å, net of any in the perfect cell, on an atom, so that state might gain up to some tenths of an eV by relaxing. With self-interaction taken out, the study in r²SCAN traps a hole 2.02 eV from the valence-band top, at a charge of 0. Methods can differ by half an eV or more on such a carrier, even on one structure.", "HSE06 often makes so wide a gap too narrow, by a few tenths of an eV or, in the widest, by over 2 eV, so levels may lie further from one edge or both than is given, and one just inside the true gap may be missed.", "Another form of this crystal is 2 meV per atom lower, so this one may be unstable to a distortion that this supercell can't hold."]}, "run_times": {"this_property": ["Our DFT code, r²SCAN single point (32 atoms, 24 k-points): 11 s on 4 vCPUs (AMD EPYC).", "Our DFT code, HSE06 single point (32 atoms, 16 k-points): 43 s on 16 vCPUs (AMD EPYC).", "Our DFT code, r²SCAN single point with band energies (32 atoms, 54 k-points, bands at 4 k-points): 16 s on 4 vCPUs (AMD EPYC).", "Our DFT code, r²SCAN DFPT Γ-point phonons, permittivity and Born charges with their ground state (32 atoms, 24 k-points, further k-points of its own for the field's response): 50 s on 16 vCPUs (AMD EPYC).", "pydefect, finite-size charge corrections, 18 runs: 2 to 4 s each on 4 vCPUs (AMD EPYC), summing to 50 s.", "Its runs, timed or not, include those on the perfect crystal, and the semilocal search for the defect's structures."]}}